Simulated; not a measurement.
{"formula": "Zr6FeCo5", "space_group": "Cmmm", "property": "magnetic ground state among collinear orders", "method": {"name": "r²SCAN", "program": "dft", "known_error": "On metals of V to Ni other than oxides and halides in our tests, it told rightly whether a magnet has a net moment or is an antiferromagnet in 82 of 96, made strong magnets' net moments 14% too large on average, and gave moments to 13 of 22 that have no magnetic order. Its competing phases and elements may have used any of our builds. Put on one zero, their energies agreed within 0.13 meV per atom in nine of ten, but about one magnetic run in fifty ended in another state."}, "notes": ["The moments are spins alone, and a site's is that within a sphere whose radius is about 0.4 of its atom's shortest bond.", "A label such as Zr1 counts that element's sites, in the structure's order.", "The polarisation is averaged over about 0.1 eV.", "Moments that are too large can reverse the polarisation's sign, as they do in iron.", "r²SCAN puts the magnetic metals Cr, Fe and Co too low in energy beside many of their compounds, so one that has been made can seem unstable, most of all where that element is among its competing phases.", "In our tests r²SCAN made most magnetic metals' net moments too large, a few by over half. A weak moment can be several times too large, and even a large one may not be real."], "caution": "Some of these results are doubtful; see the notes after them.", "structure": {"cell": {"a": 4.537, "b": 13.609, "c": 6.404}, "sites": [["Zr", "4k", 0, 0, 0.2484], ["Zr", "8n", 0, 0.3344, 0.2493], ["Fe", "2b", 0.5, 0, 0], ["Co", "2c", 0.5, 0, 0.5], ["Co", "4i", 0, 0.1674, 0], ["Co", "4j", 0, 0.1665, 0.5]], "relaxed_in": "r²SCAN", "starting_structure": "a calculated one from the Alexandria database"}, "values": {"magnetic_order": "ferromagnetic", "kind_of_order_is_decided_in_this_method": true, "net_moment_μB_per_formula_unit": 5.21, "magnetisation_T": 0.31, "site_moments_μB": {"Zr1": -0.29, "Zr2": -0.27, "Fe": 1.53, "Co1": 1.46, "Co2": 1.48, "Co3": 1.47}, "spin_polarisation_at_fermi_level_percent": 56, "list_of_orders": [{"order": "parallel spins", "energy_meV_per_magnetic_atom": 0}, {"order": "spins opposed in none of the Co2–Co2 pairs at 3.19 Å, half of the Co1–Fe pairs at 3.20 Å and none of the Co2–Fe pairs at 4.53 Å", "energy_meV_per_magnetic_atom": 30}, {"order": "spins opposed in all of the Co2–Co2 pairs at 3.19 Å, none of the Co1–Fe pairs at 3.20 Å and all of the Co2–Fe pairs at 4.53 Å", "energy_meV_per_magnetic_atom": 43}]}, "ground_state": {"method": "r²SCAN", "program": "dft", "energy_above_hull_meV_per_atom": 13}, "notes_on_the_results": {"notes": ["By their coarse meshes of k-points, the list's energies can be several meV off.", "The opposed moments on Zr are too small to count in the order's name, and over 0.5 μB they would make it ferrimagnetic.", "This is the lowest state found from 41 collinear starts. The list's distances and energies, per Fe or Co atom, are from rougher runs with fewer k-points, on the structure relaxed from parallel spins. With the two compared states relaxed and with the full k-points, the best other state lies 22 meV per Fe or Co atom higher. The list leaves out further states, from +66 up."]}}